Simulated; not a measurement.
{"conductor": "Rh (fcc)", "boundary": "Σ5 (310)[001] symmetric tilt boundary", "disorientation_deg": 36.9, "guest": "S", "series": ["The resistance that guests add to the Σ5 (310)[001] symmetric tilt boundary of Rh (fcc)", "The resistance that S adds to conductors' grain boundaries"], "method": "Landauer transmission at zero bias between two semi-infinite perfect crystals, from plane-wave PAW DFT in our DFT code, in r²SCAN, PBEsol and LAK (the meta-GGA of Lebeda, Aschebrock and Kümmel), all on one structure. The junction's potential comes from a slab of 81 atoms, with about 15 Å or more of each crystal, k-points that span 38 Å or more, a Gaussian smearing of 0.1 eV and no search for lower electronic states. Each crystal's potential comes from a bulk run of its own. The plane waves fade out smoothly around 450 eV in r²SCAN, 360 eV in PBEsol and 570 eV in LAK. The conductance per area, G, is averaged over the electrons' energies at 300 K, with the atoms at rest, and is summed over 536 inequivalent k-points in r²SCAN, which the program refined. With G₁ and G₂ the perfect crystals' ballistic conductances, the specific resistance is 1/G − (1/G₁ + 1/G₂)/2, a formula that takes the arriving electrons' directions to be randomised. 1 fΩ m² is 10⁻¹⁵ Ω m². Those sizes and methods are of the cell with 4.38 guests per nm². The clean boundary has the same cutoffs, in its own repeat.", "structure_found_by": "The clean boundary is flat, ordered and at 0 K. 3,467 trials on interatomic potentials, ranked by the learned potential PET-MAD, proposed its forms. r²SCAN relaxed the best in a periodic bicrystal, whose boundaries are about 12 Å apart, and this is the lowest that ended soundly, or the simplest that ties with it. It was then set between two perfect crystals at r²SCAN's lattice, which were held at the offset of that bicrystal's grains, and r²SCAN relaxed the 18 Å between them again, in a slab with about 7 Å or more of each. At 1.09 guests per nm², a learned potential proposed the guest's sites, r²SCAN relaxed 6 of them, and the lowest sound one was taken. Each denser cell starts from that site in a smaller repeat, with no new search, so it needn't be the lowest form at its coverage, and whether it would form wasn't calculated. Every cell was relaxed as a bicrystal with guests at one of its two boundaries, whose grains could part and slide, and then between perfect crystals as the clean one was. The guests are an ordered array, and not a random one. The dilute guest had no moment over 0.1 μB, so no cell has spin.", "tests": "On 15 ordered grain boundaries in 11 conductors, 25 Å of each crystal in the slab changed the resistance by at most 0.5%. Relaxing a region about 10 Å thicker around each of those boundaries changed its resistance by at most 2%. As a second code, SIESTA with TBtrans repeated 200 of our smaller ordered boundaries in PBEsol, on the same structures and by the same formula. Of those, 95 had a guest, and 183 were drawn at random. It gave no result on 2 more. Our DFT code's whole resistance differed from SIESTA's by a median 1.3%, and by at most 20%. In seven null tests, in which the guest was the host's own atom in a shaken supercell, the resistance came within 1.5% of the clean boundary's, and our margin for a real change is twice that. Without the refined run, what the guests add in the main method moved by a median 0.2% of the clean boundary's resistance, and by at most 3%, in 51 cells of 19 cases. A null test at copper's coherent twin was then 3.6% off, so without that run the margin is 7% at a boundary that reflects under a tenth.", "lab_check": "We found no usable measurement of what a known amount of an impurity adds to a boundary's resistance. On elemental metals' clean boundaries this method missed its lab check, as in earlier studies, since real polycrystals resisted up to several times as much.", "the_dilute_site": {"about": "In r²SCAN, PBEsol and RPBE, on r²SCAN's structures, scaled to each method's lattice, at a fixed length and at 0 K. A negative energy favours the boundary over the guest's lowest site in the bulk. In 20 tests, twice the area moved such an energy by about 0.04 eV on average (3 to 6% of the mean size), and by 0.2 eV at most. The lab check above isn't of these energies.", "sort": "an added atom", "distance_from_the_boundary's_plane_A": 0.67, "segregation_energy_eV": {"r²SCAN": -1.84, "PBEsol": -1.9, "RPBE": -1.65}}, "by_coverage": [{"guests_per_nm2": 1.09, "guests'_spacing_along_their_rows_and_between_those_A": [9.7, 9.5], "doubts": ["Some of these results are doubtful; see the notes after them."], "results": {"r²SCAN": {"specific_resistance_fOhm_m2": 0.519, "conductance_per_fOhm_m2": 1.062, "perfect_crystal's_ballistic_conductance_per_fOhm_m2": 2.37, "percent_of_channels_reflected": 55.1, "program's_estimate_of_the_k_sum's_error_in_the_conductance_percent": 0.9}, "PBEsol": {"specific_resistance_fOhm_m2": 0.531, "conductance_per_fOhm_m2": 1.045, "perfect_crystal's_ballistic_conductance_per_fOhm_m2": 2.35, "percent_of_channels_reflected": 55.5, "program's_estimate_of_the_k_sum's_error_in_the_conductance_percent": 0.9}, "LAK": {"specific_resistance_fOhm_m2": 0.504, "conductance_per_fOhm_m2": 1.083, "perfect_crystal's_ballistic_conductance_per_fOhm_m2": 2.38, "percent_of_channels_reflected": 54.5, "program's_estimate_of_the_k_sum's_error_in_the_conductance_percent": 0.8}}, "clean_boundary's_specific_resistance_fOhm_m2": {"r²SCAN": 0.525, "PBEsol": 0.543, "LAK": 0.502}, "added_resistance_fOhm_m2": {"r²SCAN": -0.006, "PBEsol": -0.012, "LAK": 0.001}, "added_as_percent_of_the_clean": {"r²SCAN": -1, "PBEsol": -2, "LAK": 0}, "agreement": "The change is within our margin of 3% in every method.", "in_r²SCAN": {"guest's_neighbours_within_1.25_times_its_shortest_bonds_A": {"Rh": [2.25, 2.26, 2.26, 2.26, 2.45, 2.45, 2.57]}, "widening_over_the_clean_boundary_A": 0.11, "grains'_slide_from_the_start_A": 0.07, "largest_change_in_a_distance_under_3.5_A_from_the_start_A": 0.06, "guest's_Bader_charge_e": -0.35}, "notes_on_the_results": {"doubts": ["In r²SCAN and PBEsol and LAK this cell or the clean one lacks the second, refined self-consistent run, so their difference is less sure.", "In the transmission's longer slab r²SCAN leaves a force of 0.11 eV/Å on a relaxed atom."]}}, {"guests_per_nm2": 4.38, "guests'_spacing_along_their_rows_and_between_those_A": [3.8, 6.0], "doubts": ["Some of these results are doubtful; see the notes after them."], "results": {"r²SCAN": {"specific_resistance_fOhm_m2": 0.646, "conductance_per_fOhm_m2": 0.9355, "perfect_crystal's_ballistic_conductance_per_fOhm_m2": 2.37, "percent_of_channels_reflected": 60.5, "program's_estimate_of_the_k_sum's_error_in_the_conductance_percent": 0.8}, "PBEsol": {"specific_resistance_fOhm_m2": 0.639, "conductance_per_fOhm_m2": 0.9389, "perfect_crystal's_ballistic_conductance_per_fOhm_m2": 2.35, "percent_of_channels_reflected": 60.0, "program's_estimate_of_the_k_sum's_error_in_the_conductance_percent": 0.9}, "LAK": {"specific_resistance_fOhm_m2": 0.65, "conductance_per_fOhm_m2": 0.9349, "perfect_crystal's_ballistic_conductance_per_fOhm_m2": 2.38, "percent_of_channels_reflected": 60.8, "program's_estimate_of_the_k_sum's_error_in_the_conductance_percent": 0.9}}, "clean_boundary's_specific_resistance_fOhm_m2": {"r²SCAN": 0.525, "PBEsol": 0.543, "LAK": 0.502}, "added_resistance_fOhm_m2": {"r²SCAN": 0.122, "PBEsol": 0.096, "LAK": 0.148}, "added_as_percent_of_the_clean": {"r²SCAN": 23, "PBEsol": 18, "LAK": 29}, "agreement": "All 3 methods with a value have it raise the resistance, by 18% to 29%.", "in_r²SCAN": {"guest's_neighbours_within_1.25_times_its_shortest_bonds_A": {"Rh": [2.27, 2.3, 2.3, 2.34, 2.4, 2.4, 2.4]}, "widening_over_the_clean_boundary_A": 0.37, "grains'_slide_from_the_start_A": 0.4, "largest_change_in_a_distance_under_3.5_A_from_the_start_A": 0.43, "guest's_Bader_charge_e": -0.37}, "notes_on_the_results": {"doubts": ["From its start at the searched site the grains slid by 0.4 Å, and neighbours' distances changed by up to 0.4 Å. So the boundary has changed its form, and the added resistance includes that.", "In r²SCAN and PBEsol and LAK this cell or the clean one lacks the second, refined self-consistent run, so their difference is less sure.", "In the transmission's longer slab r²SCAN leaves a force of 0.10 eV/Å on a relaxed atom."]}}], "the_boundary": {"about": "In r²SCAN, for the clean boundary in the periodic bicrystal. A bond joins atoms within 3.24 Å. An atom is disturbed if its neighbours lie, as a root mean square, over a tenth of the shortest bond from their places in either grain.", "lattice_constants_A": [3.801, 3.801, 3.801], "energy_J_m2": 1.458, "excess_volume_A3_per_A2": 0.35, "repeat's_area_A2": 22.8, "the_boundary's_plane_is": "a glide plane", "disturbed_atoms_per_nm2": 35.0, "net_bonds_missing_per_nm2": 26.3, "shortest_distances_A": {"bicrystal": {"Rh–Rh": 2.45}, "bulk": {"Rh–Rh": 2.69}}}, "structure_at_4.38_guests_per_nm2": {"guest's_place_among_the_atoms_between_counted_from_0": 13, "repeat_in_the_plane_A": [[3.8006, 0.0, 0.0], [0.0, 6.0093, 0.0]], "lower_crystal": {"fills_the_heights_below_A": 2.569, "vectors_A": [[-3.8006, 0.0, 0.0], [0.0, -6.0093, 0.0], [1.9003, -1.8028, 0.6009]], "atoms_A": [["Rh", -0.002, 4.509, 5.874]]}, "atoms_between_A": [["Rh", 1.899, 1.5, 2.875], ["Rh", -0.002, 5.708, 3.477], ["Rh", 1.899, 3.907, 4.068], ["Rh", -0.002, 2.098, 4.663], ["Rh", 1.899, 0.302, 5.285], ["Rh", -0.002, 4.498, 5.866], ["Rh", 1.899, 2.696, 6.469], ["Rh", -0.002, 0.9, 7.095], ["Rh", 1.899, 5.099, 7.652], ["Rh", -0.002, 3.267, 8.232], ["Rh", 1.899, 1.46, 8.888], ["Rh", -0.002, 5.742, 9.522], ["Rh", 1.899, 3.85, 10.006], ["S", -0.002, 4.114, 11.279], ["Rh", 1.899, 0.311, 11.317], ["Rh", -0.002, 1.946, 11.956], ["Rh", 1.899, 3.72, 12.695], ["Rh", -0.002, 5.534, 13.133], ["Rh", 1.899, 1.296, 13.799], ["Rh", -0.002, 3.099, 14.464], ["Rh", 1.899, 4.93, 15.033], ["Rh", -0.002, 0.709, 15.596], ["Rh", 1.899, 2.506, 16.224], ["Rh", -0.002, 4.314, 16.816], ["Rh", 1.899, 0.103, 17.424], ["Rh", -0.002, 1.899, 18.026], ["Rh", 1.899, 3.708, 18.618], ["Rh", -0.002, 5.512, 19.23], ["Rh", 1.899, 1.304, 19.83], ["Rh", -0.002, 3.104, 20.424], ["Rh", 1.899, 4.905, 21.018]], "upper_crystal": {"fills_the_heights_above_A": 21.329, "vectors_A": [[3.8006, 0.0, 0.0], [0.0, 6.0093, 0.0], [-1.9003, 1.8028, 0.6009]], "atoms_A": [["Rh", -0.002, 1.903, 18.024]]}}, "run_times": ["r²SCAN relaxation between two leads, in our DFT code (54 atoms): 8 s on one H200.", "r²SCAN relaxation of a bicrystal and its third vector, in our DFT code, 2 runs (152 to 153 atoms): 173 to 262 s each on 32 vCPUs (AMD EPYC, Intel Xeon).", "r²SCAN relaxation between two leads, in our DFT code, 2 runs (55 to 209 atoms): 54 to 758 s each on 32 vCPUs (AMD EPYC, AMD EPYC 9755).", "r²SCAN transmission in our DFT code, 2 runs (80 to 313 atoms): 40 to 380 s each on one H100.", "PBEsol transmission in our DFT code, 2 runs (81 to 313 atoms): 55 to 429 s each on one H100.", "LAK transmission in our DFT code, 2 runs (80 to 313 atoms): 40 to 380 s each on one H100.", "PBEsol transmission in our DFT code (80 atoms): 312 s on 32 vCPUs (AMD EPYC).", "r²SCAN relaxation of a bicrystal and its third vector, in our DFT code, 2 runs (38 to 39 atoms): 18 to 393 s each on 16 vCPUs (AMD EPYC, Intel Xeon).", "r²SCAN transmission in our DFT code (81 atoms): 463 s on 32 vCPUs (AMD EPYC).", "LAK transmission in our DFT code (81 atoms): 534 s on 32 vCPUs (AMD EPYC)."]}